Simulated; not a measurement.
{"step": "Al(C2H5)Cl* → Al(C2H5)* + Cl*", "face": "CoAl(110)", "about": "Part of a network of reactions for the thermal atomic layer deposition of CoAl on itself. The slab was cut from the crystal at rev-vdW-DF2's lattice (a = 2.839 Å), and is 6.2 Å thick, with its lowest 50% of atoms held and Al and Co outermost. It's the face that NiAl and RhAl have lowest in rev-vdW-DF2, and its surface energy is 5% above that of CoAl's own lowest, (210), at the middle of the film's range of chemical potentials. In rev-vdW-DF2's tests of this slab with Cl, CO and an adatom, a finer k-mesh than the energies' moved an energy of adsorption by up to 0.02 eV (0.8%), a wider cell (where the site was the same) by 0.006 eV (0.3%), and more held layers by 0.04 eV (1.9%), where the percentages are of those energies' mean size. The clean slab has no moment in rev-vdW-DF2, but r²SCAN+rVV10 has a magnetic state that is 41 meV an atom lower, which isn't used.", "method": "Plane-wave PAW DFT in our DFT code. rev-vdW-DF2 made the structures and vibrations, from starts that learned potentials proposed, and r²SCAN+rVV10, optB88-vdW and RPBE are single points on those structures. optB88-vdW is close kin to rev-vdW-DF2, so their agreement shows little, and RPBE has no dispersion, so it binds large fragments too weakly. A star marks what is adsorbed. Each fragment is alone in its cell on a clean face, where a film that grows is crowded and rough. Energies are electronic, with no zero-point energy unless they say so. The slab is Al32Co32, with its lowest 32 atoms held, in a cell of 0.91 nm² by 25 Å, with a dipole correction. Its k-mesh is 2×2 shifted for structures and 3×3 shifted for energies, which are extrapolated from a Gaussian smearing of 0.2 eV. Each energy had a search for lower electronic states. rev-vdW-DF2's also tested for a magnet, and the other methods have spin only where it found one. Wavenumbers are with the slab held still, so by the reduced mass the stretch of a bond to one of its atoms is too low, by up to about half where that atom is much the lighter. Reactants and products are each at their lowest found, and apart, from runs that aren't among those timed here. Atoms count as bonded within 1.22 times the sum of their covalent radii plus 0.1 Å, and hollows of different stacking aren't told apart.", "search": "The learned potential PET-MAD began 18 scans and 40 guesses with the bonds half made, and refined the lowest, which it also tried at 24 other places. Another learned potential climbed from 32 copies of the lowest tops. DFT tried 3 of the lowest paths, and a lower one may exist. Moves between sites and conformers are taken to be faster than the step. One calculator jumped between all these structures, which is the likely cause of any warning on its trajectory's energy.", "known_errors": ["Against 15 barriers of small molecules on Ru, Rh, Ir and NiAl, derived from measurements (three are those of functionals that match molecular beams, one of them RPBE), the mean absolute error was 0.41 eV (46% of the mean size) in rev-vdW-DF2, 0.50 (55%) in r²SCAN+rVV10, 0.35 (39%) in optB88-vdW and 0.16 (18%) in RPBE. On average rev-vdW-DF2 put the 7 from the gas 0.56 eV (77%) too low, the 5 splittings on the surface 0.29 eV (31%) too low and the 3 recombinations 0.28 eV (22%) too high. In rev-vdW-DF2, 29 differences between them of over 0.2 eV (0.87 on average) were 58% off, and 86% had the right sign. So rev-vdW-DF2 missed our pass mark (0.2 eV and 25%, with differences under 50% off and 85% right in sign). RPBE met it. Trends between faces are barely tested. No measured case had a halogen, a precursor or a large ligand, or was on Mo or a silicide.", "In all 26 whole reactions that were checked against tabulated enthalpies (of metal halides, carbonyls and RuO₄), all four methods put the way from the gaseous precursor to the film too far uphill, by a mean 1.6 to 1.9 eV a molecule (47% to 57% of the mean size). Their spread doesn't show this error, and how it's shared among the steps is unknown.", "A random 162 steps were searched again on PET-MAD alone, about three times as hard and from another seed. In rev-vdW-DF2 its top was over 0.1 eV lower (about 14% of a typical barrier) in 24, and that much higher in 11. Only 10 of the lower ones were converged saddles that lead to the products, and those were at most 0.5 eV lower.", "As a test of the program alone, VASP made r²SCAN+rVV10 single points on the same structures for 1099 steps of smaller fragments without spin. Its barriers differed from our DFT code's by a mean 0.004 eV (0.6% of their mean size), and by at most 0.03."], "outcome": "The top is a saddle that was converged on DFT's forces, with a negative curvature along its mode. DFT relaxations from its two sides gave the structures before and after it. Those could stop at 0.05 eV/Å, so either may be a shelf and no true minimum.", "top_above_the_reactants_eV": {"rev-vdW-DF2": 0.12, "r²SCAN+rVV10": 0.13, "optB88-vdW": 0.16, "RPBE": 0.15, "range": "0.04 eV, 29% of their mean size (0.04 eV without RPBE)"}, "reaction_energy_eV": {"rev-vdW-DF2": -0.24, "r²SCAN+rVV10": -0.3, "optB88-vdW": -0.18, "RPBE": -0.2, "range": "0.12 eV, 52% of their mean size (0.12 eV without RPBE)", "signs": "agree"}, "rates": {"about": "By transition-state theory, at kT/h over the highest in free energy of the top and the two sides, with no tunnelling, diffusion or count of equivalent paths. Where two fragments meet, a constant is per site, and is to be multiplied by both coverages. The adsorbate's atoms vibrate harmonically on a rigid slab, with imaginary modes and those under 50 cm⁻¹ raised to that, which understates the entropy of what is loosely bound.", "°C": [200, 300, 400], "forward": {"rev-vdW-DF2_zero_point_change_to_the_top_eV": 0.0, "rev-vdW-DF2_prefactor_over_the_top_at_300_°C_per_s": "1.6e+12", "log10_rate_constant_per_s": {"rev-vdW-DF2": [11.0, 11.2, 11.3], "r²SCAN+rVV10": [10.8, 11.1, 11.2], "optB88-vdW": [10.6, 10.9, 11.1], "RPBE": [10.7, 10.9, 11.1], "range": [0.4, 0.3, 0.2], "range_without_RPBE": [0.4, 0.3, 0.2]}}, "backward": {"rev-vdW-DF2_zero_point_change_to_the_top_eV": -0.01, "rev-vdW-DF2_prefactor_over_the_top_at_300_°C_per_s": "4.0e+12", "log10_rate_constant_per_s": {"rev-vdW-DF2": [8.8, 9.5, 10.0], "r²SCAN+rVV10": [8.1, 8.9, 9.5], "optB88-vdW": [9.1, 9.8, 10.2], "RPBE": [9.0, 9.6, 10.1], "range": [1.0, 0.9, 0.7], "range_without_RPBE": [1.0, 0.9, 0.7]}}}, "in_rev-vdW-DF2": {"apart": {"Al(C2H5)Cl*": "Al to 2 Al and 1 Co; Cl to 1 Co", "Al(C2H5)*": "Al to 2 Al and 2 Co", "Cl*": "Cl to 1 Al and 2 Co"}, "along_the_path": {"before": {"eV_against_the_top_on_the_structures_mesh": -0.13, "parting_Al1–Cl9_Å": 2.29, "bonded": "Al to 2 Al and 1 Co; Cl to 1 Co"}, "top": {"eV_against_the_top_on_the_structures_mesh": 0.0, "parting_Al1–Cl9_Å": 2.62, "bonded": "Al to 2 Al and 2 Co; Cl to 1 Al and 1 Co"}, "after": {"eV_against_the_top_on_the_structures_mesh": -0.21, "parting_Al1–Cl9_Å": 3.28, "bonded": "Al to 2 Al and 2 Co; Cl to 1 Al and 2 Co"}}, "at_the_top": {"bonds_to_the_slab_Å": {"Al1–Co(s)": [2.29, 2.55], "Al1–Al(s)": [2.8, 2.87], "Cl9–Co(s)": [2.34], "Cl9–Al(s)": [2.61]}, "own_bonds_Å": {"Al1–C2": 1.97, "C2–H3": 1.1, "C2–H4": 1.1, "C2–C5": 1.53, "C5–H6": 1.1, "C5–H7": 1.1, "C5–H8": 1.1, "Al1–Cl9": 2.62}, "bader_charge_e": 0.32, "bader_charges_e": {"Al1": 1.7, "C2": -0.67, "H3": 0.0, "H4": 0.0, "C5": 0.03, "H6": -0.02, "H7": -0.01, "H8": -0.01, "Cl9": -0.71}, "work_function_eV": {"clean": 5.0, "with_it": 4.67}, "d_band_centre_of_the_bonded_atoms_when_clean_eV": -0.72, "largest_move_of_a_slab_atom_Å": 0.15, "wavenumbers_cm-1": "67i 23 64 72 77 121 149 203 220 246 278 579 611 896 930 983 1157 1207 1367 1388 1443 1452 2923 2927 2959 2984 2992", "structure_Å": "Al1 0.00 0.00 1.83; C2 0.40 0.07 3.76; H3 0.59 -0.96 4.09; H4 -0.51 0.40 4.28; C5 1.58 0.99 4.08; H6 2.50 0.67 3.57; H7 1.39 2.03 3.77; H8 1.80 1.01 5.16; Cl9 -1.96 -1.72 2.04; Al(s) -1.86 1.03 -0.10; Al(s) 1.51 -1.38 -0.08; Co(s) 0.61 0.96 -0.16; Co(s) -0.99 -1.40 -0.06; Al(s) -3.52 -1.30 -0.02"}}, "run_times": ["a search for a fragment's poses with the learned potential PET-MAD (73 atoms): 400 s on 16 vCPUs (AMD EPYC).", "a search for a step's saddles with the learned potential PET-MAD (73 atoms): 959 s on 16 vCPUs (Intel Xeon).", "rev-vdW-DF2 search for a saddle and its ends in our DFT code, with the learned potential PET-MAD choosing the steps, 2 runs (73 atoms): 100 to 500 s each on 16 vCPUs (AMD EPYC, Intel Xeon).", "rev-vdW-DF2 relaxation of a slab in our DFT code (64 atoms): 17 s on 16 vCPUs (AMD EPYC).", "rev-vdW-DF2 single point on a slab in our DFT code, with a search for lower electronic states, 3 runs (64 to 73 atoms): 11 to 923 s each on 16 vCPUs (AMD EPYC, Intel Xeon).", "r²SCAN+rVV10 single point on a slab in our DFT code, with a search for lower electronic states, 2 runs (64 to 73 atoms): 66 to 94 s each on 16 vCPUs (AMD EPYC).", "optB88-vdW single point on a slab in our DFT code, with a search for lower electronic states, 2 runs (64 to 73 atoms): 23 to 33 s each on 16 vCPUs (AMD EPYC).", "RPBE single point on a slab in our DFT code, with a search for lower electronic states, 2 runs (64 to 73 atoms): 18 to 23 s each on 16 vCPUs (AMD EPYC).", "searches for saddles and their ends with a learned potential, and not DFT (73 atoms): 21 s on one shared H100.", "rev-vdW-DF2 force constants of an adsorbate by finite differences in our DFT code, 2 runs (73 atoms): 250 to 894 s each on 16 vCPUs (AMD EPYC, Intel Xeon)."]}